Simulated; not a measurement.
{"step": "CHCHCCHC* → CHCCHC* + CH*", "face": "HfSi(210)", "about": "Part of a network of reactions for the thermal atomic layer deposition of HfSi on itself. The slab was cut from the crystal at rev-vdW-DF2's lattice (a = 6.878, b = 3.778, c = 5.234 Å), and is 6.0 Å thick, with its lowest 42% of atoms held and Si outermost. In rev-vdW-DF2 it had the lowest surface energy of 39 endings of 9 low-index faces that aren't polar, each in its smallest cell, at chemical potentials midway between those of the film's equilibria with its two neighbouring solids. In rev-vdW-DF2's tests of this slab with Cl, CO and an adatom, a finer k-mesh than the energies' moved an energy of adsorption by up to 0.004 eV (0.2%), a wider cell (where the site was the same) by 0.009 eV (0.5%), and more held layers by 0.07 eV (4.1%), where the percentages are of those energies' mean size.", "method": "Plane-wave PAW DFT in our DFT code. rev-vdW-DF2 made the structures and vibrations, from starts that learned potentials proposed, and r²SCAN+rVV10, optB88-vdW and RPBE are single points on those structures. optB88-vdW is close kin to rev-vdW-DF2, so their agreement shows little, and RPBE has no dispersion, so it binds large fragments too weakly. A star marks what is adsorbed. Each fragment is alone in its cell on a clean face, where a film that grows is crowded and rough. Energies are electronic, with no zero-point energy unless they say so. The slab is Hf24Si24, with its lowest 20 atoms held, in a cell of 1.07 nm² by 22.5 Å, with a dipole correction. Its k-mesh is 2×2 shifted for structures and 3×3 for energies, which are extrapolated from a Gaussian smearing of 0.2 eV. Each energy had a search for lower electronic states. rev-vdW-DF2's also tested for a magnet, and the other methods have spin only where it found one. Wavenumbers are with the slab held still, so by the reduced mass the stretch of a bond to one of its atoms is too low, by up to about half where that atom is much the lighter. Reactants and products are each at their lowest found, and apart, from runs that aren't among those timed here. Atoms count as bonded within 1.22 times the sum of their covalent radii plus 0.1 Å, and hollows of different stacking aren't told apart.", "search": "The learned potential PET-MAD began 18 scans and 40 guesses with the bonds half made, and refined the lowest, which it also tried at 24 other places. Another learned potential climbed from 32 copies of the lowest tops. DFT tried 2 of the lowest paths, and a lower one may exist. Moves between sites and conformers are taken to be faster than the step. One calculator jumped between all these structures, which is the likely cause of any warning on its trajectory's energy.", "known_errors": ["Against 15 barriers of small molecules on Ru, Rh, Ir and NiAl, derived from measurements (three are those of functionals that match molecular beams, one of them RPBE), the mean absolute error was 0.41 eV (46% of the mean size) in rev-vdW-DF2, 0.50 (55%) in r²SCAN+rVV10, 0.35 (39%) in optB88-vdW and 0.16 (18%) in RPBE. On average rev-vdW-DF2 put the 7 from the gas 0.56 eV (77%) too low, the 5 splittings on the surface 0.29 eV (31%) too low and the 3 recombinations 0.28 eV (22%) too high. In rev-vdW-DF2, 29 differences between them of over 0.2 eV (0.87 on average) were 58% off, and 86% had the right sign. So rev-vdW-DF2 missed our pass mark (0.2 eV and 25%, with differences under 50% off and 85% right in sign). RPBE met it. Trends between faces are barely tested. No measured case had a halogen, a precursor or a large ligand, or was on Mo or a silicide.", "A random 162 steps were searched again on PET-MAD alone, about three times as hard and from another seed. In rev-vdW-DF2 its top was over 0.1 eV lower (about 14% of a typical barrier) in 24, and that much higher in 11. Only 10 of the lower ones were converged saddles that lead to the products, and those were at most 0.5 eV lower.", "As a test of the program alone, VASP made r²SCAN+rVV10 single points on the same structures for 1099 steps of smaller fragments without spin. Its barriers differed from our DFT code's by a mean 0.004 eV (0.6% of their mean size), and by at most 0.03."], "outcome": "The top is a saddle that was converged on DFT's forces, with a negative curvature along its mode. DFT relaxations from its two sides gave the structures before and after it. Those could stop at 0.05 eV/Å, so either may be a shelf and no true minimum.", "top_above_the_reactants_eV": {"rev-vdW-DF2": 1.62, "r²SCAN+rVV10": 1.7, "optB88-vdW": 1.56, "RPBE": 1.65, "range": "0.14 eV, 9% of their mean size (0.14 eV without RPBE)"}, "reaction_energy_eV": {"rev-vdW-DF2": 0.69, "r²SCAN+rVV10": 0.69, "optB88-vdW": 0.64, "RPBE": 0.67, "range": "0.05 eV, 7% of their mean size (0.05 eV without RPBE)", "signs": "agree"}, "rates": {"about": "By transition-state theory, at kT/h over the highest in free energy of the top and the two sides, with no tunnelling, diffusion or count of equivalent paths. Where two fragments meet, a constant is per site, and is to be multiplied by both coverages. The adsorbate's atoms vibrate harmonically on a rigid slab, with imaginary modes and those under 50 cm⁻¹ raised to that, which understates the entropy of what is loosely bound.", "°C": [200, 300, 400], "forward": {"rev-vdW-DF2_zero_point_change_to_the_top_eV": -0.12, "rev-vdW-DF2_prefactor_over_the_top_at_300_°C_per_s": "1.5e+13", "log10_rate_constant_per_s": {"rev-vdW-DF2": [-2.9, 0.0, 2.0], "r²SCAN+rVV10": [-3.8, -0.7, 1.4], "optB88-vdW": [-2.2, 0.5, 2.5], "RPBE": [-3.3, -0.3, 1.8], "range": [1.6, 1.2, 1.1], "range_without_RPBE": [1.6, 1.2, 1.1]}}, "backward": {"rev-vdW-DF2_zero_point_change_to_the_top_eV": -0.02, "rev-vdW-DF2_prefactor_over_the_top_at_300_°C_per_s": "1.2e+13", "log10_rate_constant_per_s": {"rev-vdW-DF2": [3.3, 5.1, 6.3], "r²SCAN+rVV10": [2.5, 4.4, 5.7], "optB88-vdW": [3.5, 5.2, 6.4], "RPBE": [2.8, 4.6, 5.9], "range": [1.0, 0.8, 0.7], "range_without_RPBE": [1.0, 0.8, 0.7]}}}, "in_rev-vdW-DF2": {"apart": {"CHCHCCHC*": "C to 2 Hf and 1 Si (×2); C to 1 Hf (×2); C to 2 Hf", "CH*": "C to 2 Hf and 1 Si", "CHCCHC*": "C to 2 Hf and 1 Si; C to 1 Hf; C to 2 Hf; C to 1 Hf and 1 Si"}, "along_the_path": {"before": {"eV_against_the_top_on_the_structures_mesh": -1.6, "parting_C5–C7_Å": 1.43, "bonded": "C to 2 Hf and 1 Si (×2); C to 1 Hf (×2); C to 2 Hf"}, "top": {"eV_against_the_top_on_the_structures_mesh": 0.0, "parting_C5–C7_Å": 2.55, "bonded": "C to 2 Hf and 1 Si (×2); C to 1 Hf (×2); C to 2 Hf"}, "after": {"eV_against_the_top_on_the_structures_mesh": -0.17, "parting_C5–C7_Å": 3.02, "bonded": "C to 2 Hf and 1 Si (×2); C to 1 Hf (×2)"}}, "at_the_top": {"bonds_to_the_slab_Å": {"C1–Si(s)": [1.89], "C1–Hf(s)": [2.18, 2.29], "C2–Hf(s)": [2.46], "C4–Hf(s)": [2.41, 2.45], "C5–Hf(s)": [2.16], "C7–Si(s)": [1.84], "C7–Hf(s)": [2.18, 2.41]}, "own_bonds_Å": {"C1–C2": 1.41, "C2–H3": 1.1, "C2–C4": 1.43, "C4–C5": 1.35, "C5–H6": 1.09, "C7–H8": 1.1}, "bader_charge_e": -3.55, "bader_charges_e": {"C1": -1.35, "C2": -0.08, "H3": 0.05, "C4": -0.51, "C5": -0.34, "H6": 0.07, "C7": -1.45, "H8": 0.05}, "work_function_eV": {"clean": 4.4, "with_it": 4.22}, "d_band_centre_of_the_bonded_atoms_when_clean_eV": 1.42, "largest_move_of_a_slab_atom_Å": 0.27, "wavenumbers_cm-1": "102i 175 252 290 306 340 411 426 444 527 564 607 676 705 714 783 891 991 1167 1280 1443 2962 3028 3061", "structure_Å": "C1 0.00 0.00 0.79; C2 -0.44 1.07 1.60; H3 0.13 1.40 2.49; C4 -1.57 1.86 1.23; C5 -2.56 2.57 1.80; H6 -2.83 2.62 2.86; C7 -2.13 4.91 0.87; H8 -2.15 5.11 1.95; Hf(s) -0.27 1.63 -0.80; Hf(s) -0.86 -1.59 -0.41; Si(s) 1.66 -0.57 0.11; Hf(s) -3.15 3.02 -0.23; Hf(s) -2.60 6.23 -0.80; Si(s) -0.63 4.24 0.04"}}, "run_times": ["a search for a fragment's poses with the learned potential PET-MAD (56 atoms): 348 s on 16 vCPUs (AMD EPYC).", "a search for a step's saddles with the learned potential PET-MAD (56 atoms): 216 s on 16 vCPUs (Intel Xeon).", "rev-vdW-DF2 search for a saddle and its ends in our DFT code, with the learned potential PET-MAD choosing the steps (56 atoms): 566 s on 16 vCPUs (AMD EPYC).", "rev-vdW-DF2 relaxation of a slab in our DFT code (48 atoms): 69 s on 16 vCPUs (Intel Xeon).", "rev-vdW-DF2 single point on a slab in our DFT code, with a search for lower electronic states, 3 runs (48 to 56 atoms): 25 to 248 s each on 16 vCPUs (Intel Xeon).", "r²SCAN+rVV10 single point on a slab in our DFT code, with a search for lower electronic states, 2 runs (48 to 56 atoms): 90 to 184 s each on 16 vCPUs (AMD EPYC, Intel Xeon).", "optB88-vdW single point on a slab in our DFT code, with a search for lower electronic states, 2 runs (48 to 56 atoms): 50 to 52 s each on 16 vCPUs (AMD EPYC, Intel Xeon).", "RPBE single point on a slab in our DFT code, with a search for lower electronic states, 2 runs (48 to 56 atoms): 24 to 40 s each on 16 vCPUs (AMD EPYC).", "searches for saddles and their ends with a learned potential, and not DFT (56 atoms): 28 s on one shared H100.", "rev-vdW-DF2 force constants of an adsorbate by finite differences in our DFT code, 2 runs (56 atoms): 414 to 495 s each on 16 vCPUs (Intel Xeon)."]}